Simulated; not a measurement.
{"formula": "K3CeAc3O8", "space_group": "R-3m", "property": "Bader charges", "method": {"name": "r²SCAN, with Bader's analysis of the density", "program": "our DFT code", "known_error": "In our tests on over 100 crystals, our DFT code's and VASP's mean charges of an element differed by 0.01 e in the median, and by about 0.3 e at most, in perchlorates, where our DFT code's match a calculation with all the electrons."}, "notes": ["Sites are numbered by element in the order of the structure's list, and are given only where an element's atoms differ by 0.05 e or more.", "A Bader charge is not an oxidation state: in a salt it's usually smaller, and in an alloy it also counts how the atoms share the space.", "Our own script averages the atoms' charges, and gives any maximum of the density on a bond between two like atoms of a non-metal or metalloid to those atoms.", "The values leave out spin–orbit coupling.", "The remaining notes are on the crystal's structure and ground state.", "The gap in r²SCAN is typically 20 to 30% too narrow, by our tests.", "With spin–orbit coupling a gap in r²SCAN is usually too narrow, so it needn't be nearer the real one than the gap without."], "structure": {"cell": {"a": 7.579, "c": 18.739}, "sites": [["K", "9d", 0.5, 0, 0.5], ["Ce", "3a", 0, 0, 0], ["Ac", "9e", 0.5, 0, 0], ["O", "6c", 0, 0, 0.2676], ["O", "18h", 0.1518, 0.8482, 0.0598]], "relaxed_in": "r²SCAN", "starting_structure": "a calculated one from the Alexandria database"}, "values": {"mean_charges_e": {"K": 0.82, "Ce": 2.26, "Ac": 2.19, "O": -1.41}, "charges_of_unlike_sites_e": {"O1": -1.48, "O2": -1.39}, "mean_basin_volumes_Å3": {"K": 21.1, "Ce": 16.4, "Ac": 23.6, "O": 18.7}}, "ground_state": {"method": "r²SCAN", "program": "our DFT code", "energy_above_hull_meV_per_atom": 55, "magnetic_order": "none"}, "notes_on_the_results": {"notes": ["The basins leave out 4% of the cell, where the density is under 0.001 electrons per bohr³."]}, "run_times": {"this_property": ["Our DFT code, r²SCAN single point with Bader charges (15 atoms, 5×5×5 k-mesh): 38 s on 4 vCPUs (Intel Xeon)."]}}